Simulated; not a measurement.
{"step": "BHOC(CH3)(CHC(CH3)(O))* → acac* + BH*", "abbreviations": {"acac": "acetylacetonate, C5H7O2"}, "face": "Rh(211)", "about": "Part of a network of reactions for the thermal atomic layer deposition of Rh on itself. The slab was cut from the crystal at rev-vdW-DF2's lattice (a = 3.811 Å), and is 8.4 Å thick, with its lowest 50% of atoms held. It has (111) terraces three atoms wide, between (100) steps. In rev-vdW-DF2's tests of this slab with Cl, CO and an adatom, a finer k-mesh than the energies' moved an energy of adsorption by up to 0.02 eV (1.3%), a wider cell (where the site was the same) by 0.006 eV (0.4%), and more held layers by 0.03 eV (1.7%), where the percentages are of those energies' mean size. The clean slab has no moment in rev-vdW-DF2, but r²SCAN+rVV10 has a magnetic state that is 2 meV an atom lower, which isn't used.", "method": "Plane-wave PAW DFT in our DFT code. rev-vdW-DF2 made the structures and vibrations, from starts that learned potentials proposed, and r²SCAN+rVV10, optB88-vdW and RPBE are single points on those structures. optB88-vdW is close kin to rev-vdW-DF2, so their agreement shows little, and RPBE has no dispersion, so it binds large fragments too weakly. A star marks what is adsorbed. Each fragment is alone in its cell on a clean face, where a film that grows is crowded and rough. Energies are electronic, with no zero-point energy unless they say so. The slab is Rh72, with its lowest 36 atoms held, in a cell of 1.07 nm² by 25 Å, with a dipole correction. Its k-mesh is 2×2 shifted for structures and 3×3 for energies, which are extrapolated from a Gaussian smearing of 0.2 eV. Each energy had a search for lower electronic states. rev-vdW-DF2's also tested for a magnet, and the other methods have spin only where it found one. Wavenumbers are with the slab held still, so by the reduced mass the stretch of a bond to one of its atoms is too low, by up to about half where that atom is much the lighter. Reactants and products are each at their lowest found, and apart, from runs that aren't among those timed here. Atoms count as bonded within 1.22 times the sum of their covalent radii plus 0.1 Å, and hollows of different stacking aren't told apart.", "search": "The learned potential PET-MAD began 18 scans and 40 guesses with the bonds half made, and refined the lowest, which it also tried at 24 other places. Another learned potential climbed from 32 copies of the lowest tops. DFT tried 2 of the lowest paths, and a lower one may exist. Moves between sites and conformers are taken to be faster than the step. One calculator jumped between all these structures, which is the likely cause of any warning on its trajectory's energy.", "known_errors": ["Against 15 barriers of small molecules on Ru, Rh, Ir and NiAl, derived from measurements (three are those of functionals that match molecular beams, one of them RPBE), the mean absolute error was 0.41 eV (46% of the mean size) in rev-vdW-DF2, 0.50 (55%) in r²SCAN+rVV10, 0.35 (39%) in optB88-vdW and 0.16 (18%) in RPBE. On average rev-vdW-DF2 put the 7 from the gas 0.56 eV (77%) too low, the 5 splittings on the surface 0.29 eV (31%) too low and the 3 recombinations 0.28 eV (22%) too high. In rev-vdW-DF2, 29 differences between them of over 0.2 eV (0.87 on average) were 58% off, and 86% had the right sign. So rev-vdW-DF2 missed our pass mark (0.2 eV and 25%, with differences under 50% off and 85% right in sign). RPBE met it. Trends between faces are barely tested. No measured case had a halogen, a precursor or a large ligand, or was on Mo or a silicide.", "A random 162 steps were searched again on PET-MAD alone, about three times as hard and from another seed. In rev-vdW-DF2 its top was over 0.1 eV lower (about 14% of a typical barrier) in 24, and that much higher in 11. Only 10 of the lower ones were converged saddles that lead to the products, and those were at most 0.5 eV lower.", "As a test of the program alone, VASP made r²SCAN+rVV10 single points on the same structures for 1099 steps of smaller fragments without spin. Its barriers differed from our DFT code's by a mean 0.004 eV (0.6% of their mean size), and by at most 0.03."], "outcome": "The top is a saddle that was converged on DFT's forces, with a negative curvature along its mode. DFT relaxations from its two sides gave the structures before and after it. Those could stop at 0.05 eV/Å, so either may be a shelf and no true minimum.", "top_above_the_reactants_eV": {"rev-vdW-DF2": 0.51, "r²SCAN+rVV10": 0.47, "optB88-vdW": 0.56, "RPBE": 0.58, "range": "0.11 eV, 21% of their mean size (0.09 eV without RPBE)"}, "reaction_energy_eV": {"rev-vdW-DF2": -0.1, "r²SCAN+rVV10": -0.25, "optB88-vdW": -0.06, "RPBE": -0.37, "range": "0.31 eV, 159% of their mean size (0.19 eV without RPBE)", "signs": "agree"}, "rates": {"about": "By transition-state theory, at kT/h over the highest in free energy of the top and the two sides, with no tunnelling, diffusion or count of equivalent paths. Where two fragments meet, a constant is per site, and is to be multiplied by both coverages. The adsorbate's atoms vibrate harmonically on a rigid slab, with imaginary modes and those under 50 cm⁻¹ raised to that, which understates the entropy of what is loosely bound.", "°C": [200, 300, 400], "forward": {"rev-vdW-DF2_zero_point_change_to_the_top_eV": -0.02, "rev-vdW-DF2_prefactor_over_the_top_at_300_°C_per_s": "3.8e+12", "log10_rate_constant_per_s": {"rev-vdW-DF2": [7.3, 8.2, 8.9], "r²SCAN+rVV10": [7.7, 8.6, 9.2], "optB88-vdW": [6.8, 7.8, 8.5], "RPBE": [6.5, 7.6, 8.4], "range": [1.2, 1.0, 0.8], "range_without_RPBE": [0.9, 0.8, 0.7]}}, "backward": {"rev-vdW-DF2_zero_point_change_to_the_top_eV": -0.02, "rev-vdW-DF2_prefactor_over_the_top_at_300_°C_per_s": "9.5e+11", "log10_rate_constant_per_s": {"rev-vdW-DF2": [5.7, 6.8, 7.6], "r²SCAN+rVV10": [4.6, 5.9, 6.8], "optB88-vdW": [5.6, 6.7, 7.5], "RPBE": [2.1, 3.8, 5.1], "range": [3.6, 3.0, 2.5], "range_without_RPBE": [1.1, 0.9, 0.8]}}}, "in_rev-vdW-DF2": {"apart": {"BHOC(CH3)(CHC(CH3)(O))*": "B to 3 Rh; H to 2 Rh; C to 1 Rh (×3); O to 1 Rh", "BH*": "B to 5 Rh; H to 2 Rh", "acac*": "O to 1 Rh (×2); C to 1 Rh (×2)"}, "along_the_path": {"before": {"eV_against_the_top_on_the_structures_mesh": -0.44, "parting_B1–O3_Å": 1.45, "bonded": "B to 4 Rh; H to 2 Rh; C to 1 Rh (×3); O to 2 Rh"}, "top": {"eV_against_the_top_on_the_structures_mesh": 0.0, "parting_B1–O3_Å": 2.1, "bonded": "B to 4 Rh; H to 1 Rh; O to 1 Rh; C to 1 Rh (×2); O to 2 Rh"}, "after": {"eV_against_the_top_on_the_structures_mesh": -0.55, "parting_B1–O3_Å": 2.94, "bonded": "B to 5 Rh; H to 3 Rh; O to 1 Rh; C to 1 Rh (×2); O to 2 Rh"}}, "at_the_top": {"bonds_to_the_slab_Å": {"B1–Rh(s)": [2.1, 2.13, 2.13, 2.15], "H2–Rh(s)": [1.71], "O3–Rh(s)": [2.29], "C9–Rh(s)": [2.2], "C11–Rh(s)": [2.09], "O16–Rh(s)": [2.12, 2.18]}, "own_bonds_Å": {"B1–H2": 1.41, "O3–C4": 1.3, "C4–C5": 1.49, "C4–C9": 1.43, "C9–C11": 1.49, "C11–C12": 1.51, "C11–O16": 1.35}, "bader_charge_e": -0.43, "bader_charges_e": {"B1": 0.48, "O3": -1.08, "C4": 0.71, "C5": -0.01, "C9": -0.1, "C11": 0.53, "C12": 0.02, "O16": -0.97}, "work_function_eV": {"clean": 5.15, "with_it": 4.49}, "d_band_centre_of_the_bonded_atoms_when_clean_eV": -1.73, "largest_move_of_a_slab_atom_Å": 0.15, "wavenumbers_cm-1": "172i 84 124 136 140 171 194 204 213 235 277 288 304 393 434 438 457 484 517 540 597 770 862 915 956 960 982 993 1001 1146 1192 1221 1291 1323 1343 1360 1379 1416 1423 1425 1637 2573 2913 2978 2983 2999 3040 3049", "structure_Å": "B1 0.00 0.00 0.10; H2 0.26 -0.86 1.19; O3 0.71 1.55 1.33; C4 -0.23 2.36 1.73; C5 -1.44 1.77 2.36; H6 -2.05 1.23 1.59; H7 -2.08 2.53 2.83; H8 -1.14 1.02 3.11; C9 -0.11 3.79 1.61; H10 -0.96 4.35 2.02; C11 1.19 4.47 1.86; C12 2.09 3.98 2.97; H13 3.04 4.53 2.96; H14 1.60 4.15 3.94; H15 2.29 2.91 2.86; O16 1.20 5.80 1.65; Rh(s) -0.69 1.33 -1.42; Rh(s) 1.44 -0.39 -1.37; Rh(s) -0.01 -2.13 0.09; Rh(s) -2.11 -0.39 0.03; Rh(s) 1.75 2.16 -0.62; Rh(s) -0.37 3.87 -0.58; Rh(s) 2.15 4.71 0.02; Rh(s) -0.02 6.47 0.05"}}, "notes": ["Past the top further bonds part, to give acac* + B* + H*, so the path doesn't end at the equation's products, and any backward rate follows only from detailed balance."], "run_times": ["a search for a fragment's poses with the learned potential PET-MAD (88 atoms): 838 s on 16 vCPUs (AMD EPYC).", "a search for a step's saddles with the learned potential PET-MAD (88 atoms): 1,343 s on 16 vCPUs (Intel Xeon).", "rev-vdW-DF2 search for a saddle and its ends in our DFT code, with the learned potential PET-MAD choosing the steps (88 atoms): 1,640 s on 16 vCPUs (AMD EPYC).", "rev-vdW-DF2 relaxation of a slab in our DFT code (72 atoms): 34 s on 16 vCPUs (AMD EPYC).", "rev-vdW-DF2 single point on a slab in our DFT code, with a search for lower electronic states, 3 runs (72 to 88 atoms): 25 to 644 s each on 16 vCPUs (AMD EPYC, Intel Xeon).", "r²SCAN+rVV10 single point on a slab in our DFT code, with a search for lower electronic states, 2 runs (72 to 88 atoms): 122 to 548 s each on 16 vCPUs (AMD EPYC, Intel Xeon).", "optB88-vdW single point on a slab in our DFT code, with a search for lower electronic states, 2 runs (72 to 88 atoms): 38 to 60 s each on 16 vCPUs (AMD EPYC).", "RPBE single point on a slab in our DFT code, with a search for lower electronic states, 2 runs (72 to 88 atoms): 29 to 53 s each on 16 vCPUs (AMD EPYC).", "searches for saddles and their ends with a learned potential, and not DFT (88 atoms): 19 s on one shared H100.", "rev-vdW-DF2 force constants of an adsorbate by finite differences in our DFT code, 3 runs (88 atoms): 506 to 814 s each on 16 vCPUs (AMD EPYC)."]}